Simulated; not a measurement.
{"formula": "SrMoO3", "space_group": "C2/m", "property": "a calculation that gave no result", "of": {"calculation": "a core-hole calculation", "settings": {"element": "O", "functional": "hse06"}}, "method": {"name": "a core-hole calculation in HSE06, for the crystal as relaxed in r²SCAN+U (U = 2.7 eV on Mo)", "program": "dft"}, "notes": ["The remaining notes are on the crystal's structure and ground state.", "The gap in r²SCAN+U may be too narrow, but a U on Mo or W can also open a gap in a crystal that is really a metal.", "r²SCAN+U can choose the wrong magnetic order, or give one to a crystal that really has none.", "With a U, an order of the d orbitals can distort a crystal far more than it really does."], "caution": "The crystal's structure or ground state is in some doubt; see the notes after the results.", "structure": {"cell": {"a": 7.874, "b": 8.086, "c": 5.596, "beta": 133.94}, "sites": [["Sr", "4i", 0.2489, 0, 0.4986], ["Mo", "4e", 0.25, 0.25, 0], ["O", "4g", 0, 0.2223, 0], ["O", "4h", 0, 0.2142, 0.5], ["O", "4i", 0.3062, 0, 0.0582]], "relaxed_in": "r²SCAN+U (U = 2.7 eV on Mo)", "starting_structure": "a calculated one from the Materials Project"}, "ground_state": {"method": "r²SCAN+U", "program": "dft", "energy_above_hull_meV_per_atom": 9, "magnetic_order": "antiferromagnetic"}, "notes_on_the_results": {"notes": ["The supercell needed more memory than a run is given here.", "The remaining notes are on the crystal's structure and ground state.", "The crystal's relaxation began in space group Imma with 10 atoms in the primitive cell, and didn't keep that symmetry.", "The crystal lies 9 meV per atom above another structure of this formula, one from the Materials Project in space group P-1.", "Against the structure on which the magnetic orders were first compared, the lowest one's relaxation strains the crystal by up to 1.3% and shifts atoms by up to 0.09 Å."]}, "run_times": {"this_calculation": ["HSE06 single point (20 atoms, 32 k-points, spin-polarised): 2.7 min on 16 vCPUs (AMD EPYC).", "PBEsol+U DFPT permittivity and Born charges with their ground state (20 atoms, 147 k-points, 600-point k-mesh for the field's response in a reduced basis, spin-polarised): 4.2 min on 32 vCPUs (AMD EPYC).", "pydefect, image-charge correction: 1 s on 4 vCPUs (Intel Xeon).", "HSE06 ΔSCF core-level binding energy from a ground state and a core-hole run, 2 runs (80 atoms, 2×2×2 k-mesh, spin-polarised): 92 min to 3.2 h each on 32 vCPUs.", "HSE06 ΔSCF core-level binding energy from a ground state and a core-hole run, out of memory (80 atoms, 2×2×2 k-mesh, spin-polarised): 11 s on 32 vCPUs (AMD EPYC).", "Together these used 155 vCPU-hours."]}}